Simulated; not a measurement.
{"formula": "V6ZnAl", "space_group": "Amm2", "property": "magnetic ground state among collinear orders", "method": {"name": "r²SCAN", "program": "dft", "known_error": "On metals of V to Ni other than oxides and halides in our tests, it told rightly whether a magnet has a net moment or is an antiferromagnet in 82 of 96, made strong magnets' net moments 14% too large on average, and gave moments to 13 of 22 that have no magnetic order. Its competing phases and elements may have used any of our builds. Put on one zero, their energies agreed within 0.13 meV per atom in nine of ten, but about one magnetic run in fifty ended in another state."}, "notes": ["The moments are spins alone, and a site's is that within a sphere whose radius is about 0.4 of its atom's shortest bond.", "A label such as V3 counts that element's sites, in the structure's order.", "Plain r²SCAN's moments in the antiferromagnetic metals that we tested were about right where the measured ones are large, but 1 to 2 μB too high where those are about 2 μB or less. Plain r²SCAN also gives moments, small or large, to many metals that have no magnetic order.", "r²SCAN's large moments on V made several metals' volumes over 5% too large in our tests."], "caution": "Some of these results are doubtful; see the notes after them.", "values": {"magnetic_order": "antiferromagnetic", "kind_of_order_is_decided_in_this_method": true, "net_moment_μB_per_formula_unit": 0.0, "site_moments_μB": {"V3": [1.59, -1.59], "V4": [1.55, -1.55]}, "list_of_orders": [{"order": "the ground state's order (spins opposed in all of the V3–V3 pairs at 2.85 Å, all of the V3–V4 pairs at 2.92 Å and all at 3.21 Å)", "energy_meV_per_magnetic_atom": -114}, {"order": "spins opposed in all of the V3–V3 pairs at 2.85 Å, none of the V3–V4 pairs at 2.92 Å and all at 3.21 Å (0.7 to 1.1 μB on only 4/5 of the V)", "energy_meV_per_magnetic_atom": -29}, {"order": "spins opposed in all of the V3–V3 pairs at 2.85 Å, all of the V3–V4 pairs at 2.92 Å and none at 3.21 Å (0.6 to 1.1 μB on only 4/5 of the V)", "energy_meV_per_magnetic_atom": -25}, {"order": "spins opposed in all of the V2–V3 pairs at 2.57 Å and none of the V3–V3 pairs at 2.85 Å (0.5 μB on only 3/5 of the V)", "energy_meV_per_magnetic_atom": -3.3}, {"order": "no moments", "energy_meV_per_magnetic_atom": 0}]}, "structure": {"cell": {"a": 4.276, "b": 5.962, "c": 8.775}, "sites": [["V", "2a", 0, 0, 0], ["V", "2b", 0.5, 0, 0.267], ["V", "4d", 0, 0.2608, 0.7492], ["V", "4e", 0.5, 0.2591, 0.5222], ["Zn", "2a", 0, 0, 0.4993], ["Al", "2b", 0.5, 0, 0.7733]], "relaxed_in": "r²SCAN", "starting_structure": "a calculated one from the Alexandria database"}, "ground_state": {"method": "r²SCAN", "program": "dft", "energy_above_hull_meV_per_atom": 28}, "notes_on_the_results": {"notes": ["By their coarse meshes of k-points, the list's energies can be several meV off.", "Spins are opposed in all of the V3–V3 pairs at 2.85 Å and in all of the V4–V4 pairs at 2.87 Å. The spins form alternating (012) layers, 1.8 Å apart.", "This is the lowest state found from 25 collinear starts. The list's distances and energies, per magnetic atom, are from rougher runs with fewer k-points, on one structure close to the final one. With the two compared states relaxed and with the full k-points, this state lies 83 meV per magnetic atom below the state without moments. The atoms that count as magnetic here are 2/3 of the V."]}}